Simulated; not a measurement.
{"formula": "PuOSe", "space_group": "P4/nmm", "property": "electric field gradients and quadrupole couplings", "method": {"name": "r²SCAN", "program": "dft", "known_error": "In our tests on 74 crystals, none a known magnet or with a U, 83 quadrupole couplings lay typically 10% from the measured ones, but small ones can be far off, and in four salts with nearly degenerate d orbitals Fe's Mössbauer splittings were mostly 1.6 to 3 times too large."}, "notes": ["The gradients are for atoms at rest. Vzz is the tensor's principal value of largest size. A coupling is the size of eQVzz/h, for the isotope's tabulated quadrupole moment Q (Stone, IAEA, INDC(NDS)-0833, 2021).", "Spin–orbit coupling is left out, which can move the gradients at and beside Pu. In our tests it moved some heavy elements' by next to nothing, and Bi's in Bi₂Se₃ by over half.", "The gradients are those of the magnetic state, whose order, uneven filling of the orbitals or slight distortion can give a site a gradient or an asymmetry that the structure's symmetry forbids. Where it makes a site's atoms differ, the largest is given. An NQR line leaves out the hyperfine field of that order, which would split it.", "The remaining notes are on the crystal's structure and ground state.", "A partly filled 5f shell has several states in r²SCAN, and a calculation can end in one that is up to 0.1 eV per atom above the lowest, with another gap and another ranking of the magnetic orders.", "r²SCAN puts the filled 5f levels of plutonium too high and the empty ones too low, so the real gap may be much wider than r²SCAN's.", "r²SCAN can choose the wrong magnetic order, or give one to a crystal that really has none."], "caution": "Some of these results are doubtful; see the notes after them.", "values": {"sites": {"Pu": {"Vzz_1e21_V_per_m2": null}, "O": {"Vzz_1e21_V_per_m2": -0.45, "asymmetry": 0.84, "Vzz_axis": "at right angles to c", "isotope": "17O", "quadrupole_coupling_size_MHz": 0.277, "highest_NQR_line_MHz": 0.075}, "Se": {"Vzz_1e21_V_per_m2": -5.19, "asymmetry": 0.26}}}, "structure": {"origin_choice": 2, "cell": {"a": 3.895, "c": 6.953}, "sites": [["Pu", "2c", 0.25, 0.25, 0.1828], ["O", "2a", 0.75, 0.25, 0], ["Se", "2c", 0.25, 0.25, 0.6306]], "relaxed_in": "r²SCAN", "starting_structure": "a calculated one from the Alexandria database"}, "ground_state": {"method": "r²SCAN", "program": "dft", "energy_above_hull_meV_per_atom": 0, "magnetic_order": "antiferromagnetic", "kind_of_order_is_decided_in_this_method": false}, "notes_on_the_results": {"notes": ["In 10²¹ V/m², Vzz comes out as +15.5 (asymmetry 0.01) at Pu. That isn't given as a value, since the f shell may be partly filled, and this calculation can't be relied on for which of its orbitals are filled.", "By Löwdin's projections, O's p orbital along the axis of Vzz holds 1.61 electrons, and the two across it 1.60 each on average. These counts move charge from anions to cations, so they compare only between sites with like neighbours, and to about 0.03 electron. In our tests an imbalance of under 0.2 electron followed the gradient poorly.", "Where the asymmetry is near 1, Vzz's sign and axis say little.", "The remaining notes are on the crystal's structure and ground state.", "The ground state's moments on plutonium are the spins alone, without the orbital moments that spin–orbit coupling brings. The real moments on plutonium, and their order, may be quite different, or they may vanish.", "The magnetic order is undecided, since the lowest states are too close to rank with confidence.", "A distortion to a lower symmetry strains the crystal by up to 0.4% and shifts atoms by up to 0.04 Å, which is averaged out in the structure that is given."]}, "run_times": {"this_property": ["r²SCAN single point with electric field gradients, 2 runs (12 atoms, spin-polarised): 3.0 min (420 k-points) and 6.9 min (864 k-points) on 16 vCPUs (Intel Xeon).", "r²SCAN single point (12 atoms, 512 k-points, spin-polarised): 3.2 min on 16 vCPUs (Intel Xeon).", "Together these used 3.5 vCPU-hours."]}}